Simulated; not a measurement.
{"material": "amorphous N₄₀Si₃₅H₂₅ at 2.062 g/cm³", "nominal_atomic_percent": {"H": 25.0, "N": 40.0, "Si": 35.0}, "how_its_cells_were_made": "Learned potentials (NEPs) cooled 6 melts of about 120 atoms (starting temperature 3800 to 4000 K) at 8.3 to 35 K/ps, at the stated density. Of several coolings of each, the amorphous one of lowest energy was annealed by the learned potential PET-MAD. The amorphous ones were 6 from the NEP fitted to PBEsol. VASP, in r²SCAN+rVV10 without spin, then relaxed each glass's atoms at 0 K. Springs hindered gas molecules from forming while it was hot. The density is an input. So fast a quench leaves far more dangling bonds than a real film has, and the composition may really crystallise or unmix.", "cell": "Number 5 of 6. One cell's values scatter about the glass's.", "atoms_in_the_cell": {"H": 30, "N": 48, "Si": 42}, "structure": {"method": "A learned potential's quench, last relaxed in r²SCAN+rVV10 by our DFT code.", "cubic_cell_side_angstrom": 11.487, "positions_angstrom": {"H": [[9.31, 2.89, 1.88], [6.47, 4.0, 6.27], [9.6, 5.52, 6.3], [0.32, 5.44, 8.98], [8.57, 4.05, 10.25], [7.48, 8.55, 3.72], [1.12, 3.19, 6.73], [2.89, 3.51, 1.24], [2.66, 5.61, 1.13], [10.82, 7.11, 1.47], [9.78, 3.89, 8.09], [5.44, 9.03, 3.67], [8.39, 6.92, 2.14], [4.15, 5.63, 7.92], [0.47, 3.54, 9.23], [9.5, 7.35, 4.24], [5.23, 6.76, 9.81], [4.39, 6.84, 6.08], [4.54, 3.52, 2.36], [1.06, 5.39, 10.83], [6.15, 4.61, 3.81], [0.23, 6.04, 4.67], [7.5, 1.4, 0.43], [3.56, 7.66, 11.37], [7.81, 8.48, 6.01], [8.28, 7.18, 0.13], [6.37, 7.12, 7.59], [5.49, 11.0, 6.47], [7.21, 5.89, 10.94], [6.88, 9.98, 0.42]], "N": [[0.37, 1.15, 8.11], [1.01, 9.14, 1.16], [10.4, 10.02, 8.19], [8.54, 6.11, 8.63], [10.06, 10.28, 5.28], [2.62, 1.18, 3.51], [3.99, 11.26, 8.4], [2.88, 7.29, 10.71], [0.25, 1.77, 11.05], [9.75, 0.36, 1.2], [3.59, 4.7, 10.28], [6.6, 2.09, 3.12], [7.49, 8.56, 9.51], [2.63, 2.11, 9.27], [0.48, 10.86, 3.27], [0.61, 8.48, 3.9], [7.81, 9.66, 0.64], [4.99, 2.38, 7.68], [7.47, 11.25, 3.0], [3.64, 8.51, 8.13], [4.63, 2.75, 4.9], [4.82, 0.05, 4.16], [2.96, 9.86, 10.54], [9.74, 9.29, 2.48], [0.96, 8.38, 9.02], [10.14, 8.7, 10.92], [2.56, 2.89, 0.52], [3.14, 9.94, 2.92], [0.29, 1.97, 2.37], [0.27, 10.7, 10.57], [7.07, 1.49, 5.79], [3.85, 9.36, 5.78], [7.33, 11.2, 8.49], [4.83, 0.52, 1.51], [9.42, 1.35, 3.99], [9.41, 0.82, 6.92], [11.4, 5.91, 8.18], [2.82, 1.24, 6.39], [6.18, 4.5, 9.14], [9.59, 0.63, 9.8], [8.35, 8.54, 6.87], [0.27, 1.18, 5.25], [11.0, 7.95, 6.44], [5.07, 2.37, 10.5], [7.06, 0.78, 11.24], [1.84, 7.23, 6.4], [2.1, 0.23, 1.01], [7.52, 2.14, 8.67]], "Si": [[1.14, 1.71, 6.61], [1.3, 1.79, 0.91], [7.72, 0.98, 7.31], [7.69, 7.54, 8.12], [5.3, 0.84, 11.31], [9.92, 9.22, 6.71], [10.36, 0.28, 8.26], [5.99, 2.82, 9.04], [3.42, 7.86, 6.57], [4.64, 10.02, 7.29], [5.9, 0.5, 2.83], [10.15, 0.58, 5.39], [0.93, 0.97, 3.65], [2.47, 5.7, 11.14], [10.06, 1.7, 2.33], [8.7, 7.95, 3.15], [4.34, 9.85, 4.22], [2.65, 8.49, 9.5], [0.61, 7.37, 7.65], [8.61, 10.63, 1.81], [4.76, 5.48, 9.26], [7.72, 1.25, 4.14], [9.83, 5.33, 7.75], [1.66, 10.37, 0.04], [8.39, 8.49, 10.97], [3.69, 1.29, 4.85], [3.29, 0.1, 2.26], [7.88, 0.8, 9.73], [0.59, 7.37, 5.2], [3.61, 1.35, 7.96], [11.16, 9.38, 9.62], [0.9, 2.15, 9.44], [5.78, 2.7, 6.18], [7.66, 5.12, 9.78], [3.47, 3.01, 10.51], [5.47, 3.34, 3.49], [10.63, 0.44, 11.12], [6.38, 9.8, 8.87], [1.5, 9.51, 2.8], [10.87, 9.74, 3.89], [10.9, 8.51, 1.0], [4.41, 10.68, 9.98]]}}, "density": {"method": "It's an input.", "g_per_cm3": 2.06}, "pressure": {"method": "The static pressure at that density, in r²SCAN+rVV10 by our DFT code.", "known_error": "It was within 1.5 GPa of VASP's in 19 films. It depends on the quench, and isn't a prediction of a deposited film's stress.", "gpa": -1.2}, "thermal_conductivity": {"method": "Calculated by the harmonic theory of Allen and Feldman, in r²SCAN+rVV10 without spin, by our plane-wave PAW DFT code. That relaxed the cell's atoms again at its volume, to 0.003 eV/Å, and found its force constants by perturbation theory, at 500 eV and the k-point (¼, ¼, ¼). They were interpolated to 4×4×4 wavevectors, with the long-ranged forces of the Born charges. A mode's diffusivity sums its couplings to the others by the heat flux, and we gave that sum's delta function a Gaussian's standard deviation of 1.8 meV, which is four spacings of the lower half of the modes. The modes have Bose–Einstein statistics, and the structure is frozen at every temperature. Anharmonicity, the long free paths of sound waves, any electrons' heat and a film's interfaces are left out.", "known_error": "It failed its check, and can read far too low. For 17 films of silicon nitride, silicon and carbon at room temperature, it gave a median 0.7 of the measured value, and 0.4 to 1.0 for eight in ten. It told them apart no better than one constant does. Hydrogenated silicon came out at a third of the measured value, and a bulk diamond-like carbon at under a tenth. Three carbon films read 0.8 to 1.5 at room temperature, and 0.4 to 0.9 at 100 K.", "at_300_k_w_per_m_k": 0.758, "along_x_y_and_z_at_300_k_w_per_m_k": [0.914, 0.381, 0.98], "by_temperature_w_per_m_k": {"100 K": 0.304, "150 K": 0.464, "200 K": 0.589, "250 K": 0.684, "300 K": 0.758, "400 K": 0.861, "500 K": 0.925, "600 K": 0.967}}, "dielectric_response": {"method": "Perturbation theory in r²SCAN+rVV10 by our DFT code, on a shifted 2×2×2 mesh, with the ions' part from the harmonic modes at Γ. One soft mode can dominate that part in a cell.", "known_error": "These weren't checked against measurements, and defect levels in a quenched cell's gap can inflate them. In 16 cells the electronic constant was a median 7% above that of a method in VASP, and the static one 11%.", "electronic_dielectric_constant": 3.22, "static_dielectric_constant": 5.51, "mean_born_charges_e": {"H": -0.27, "N": -2.23, "Si": 2.74}}, "run_times": ["r²SCAN+rVV10 relaxation, perturbation theory with a field and Allen–Feldman sums in our DFT code (120 atoms): 803 s on 16 vCPUs (AMD EPYC)."]}